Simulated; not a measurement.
{"material": "amorphous SiO₂/largely crystalline HfO₂ with an oxide layer of 50% Mg and 50% W", "family": "dipole layers between amorphous silica and largely crystalline hafnia", "design": {"dopant": "Mg", "codopant": "W", "share": 50}, "added_cations_1e14_per_cm2": {"Mg": 3.63, "W": 3.63}, "method": "Learned potentials made this structure. NEP89 quenched the two films, and PET-MAD relaxed them, and then, with every mass set to 25 u, melted the middle of the stack at 5000 K, held it at 3200 K for 4.5 ps, cooled it to 1400 K in 9 ps and then to 100 K, and relaxed it. r²SCAN at 500 eV (PAW, Γ point, dipole correction) then relaxed it for up to 12 steps, towards 0.12 eV/Å. Atoms tagged 0 stayed where the potentials put them, and those tagged 2 moved as one body. The undoped stacks' and crystalline oxides' values were calculated beforehand in the DFT code, with the same PAW files. A threshold shift is the vacuum step of a blank, which is the same stack with a layer of HfO₂, less this stack's.", "check_against_measurements": "This method missed its check: for six elements, differences between mean shifts were 0.32 V off, where 0.25 was allowed and predicting no change gives 0.44. That supports a large change's direction, and not its size. The other quantities are unchecked. No measured shift was compared for W.", "limits": "There is no silicon channel, gate metal or fixed charge, and the layer was put at the interface by hand. The potentials have no explicit long-range electrostatics. PET-MAD's energies favour large dipoles more than r²SCAN's do, so it probably exaggerates differences between layers. The slab's free faces can set its gap. The melt's height is fixed by an assumed volume for each oxide, which the added thickness mostly repeats.", "note": "This is one small glass. Its step scatters from glass to glass by 0.6 to 1.2 V, depending on the layer, so only the mean of many is a prediction. A state's shares are as the DFT code divides it among the atoms, and another division would give other shares.", "zero_of_the_shifts": "The blank only adds HfO₂ to HfO₂, which should shift nothing, yet its vacuum step lies 0.26 ± 0.05 V from that of the stack with no layer, for an unknown cause. So the zero of these shifts is unsure by about that much, and those from the blank were mostly more negative than the measured ones. This layer's mean shift is negative from the blank and positive from the stack with no layer, so the calculation doesn't show which way it moves a threshold.", "threshold_shift_of_all_cells_V": {"mean": -0.218, "standard_error": 0.084, "cells": 128, "mean_from_the_stack_with_no_layer": 0.047}, "r2SCAN": {"vacuum_step_hafnia_less_silica_eV": -0.154, "slab_gap_eV": 2.466, "highest_filled_state_shares": {"Si": 0.0, "O": 0.95, "Hf": 0.05, "W": 0.0, "Mg": 0.0}, "lowest_empty_state_shares": {"Si": 0.0, "O": 0.38, "Hf": 0.05, "W": 0.57, "Mg": 0.0}, "threshold_shift_V": -1.354, "largest_force_left_eV_per_angstrom": 1.005, "dopants": {"Mg": {"effective_coordination_number": 4.15, "oxygen_bond_angstrom": 2.048, "share_of_its_oxygens_on_Si": 0.35, "share_of_its_oxygens_on_Hf": 0.53}, "W": {"effective_coordination_number": 4.41, "oxygen_bond_angstrom": 1.83, "share_of_its_oxygens_on_Si": 0.11, "share_of_its_oxygens_on_Hf": 0.63}}, "Si_O_Si_bridges": 42, "oxygens_on_one_Si": 12, "O_O_bonds": 0}, "structure_from_the_learned_potentials": {"cell_angstrom": [10.5, 10.5, 29.0], "elements": "Si O O O O O O Si O Si O O Si O Si Si O O O O O O O Si O Si Si Si O Si O O Si O Si O O O Si Si O O O O O O Si Si O O O O O O Si Si O O O O O Si Si O O O O Si O Si O Si O Hf Hf O Hf Hf Hf O O Hf Hf O O Hf Hf O Hf O O O O O O O Hf O Hf Hf O O O Hf O O O O O O Hf O O Hf O O O Hf O O O Hf O O O Hf O Hf O O O O O O O Hf Hf O Hf Hf O O O O W O Mg O O O O Mg O W O O O O W O Mg O O O W O O Mg", "tags": "000101010101000101100110101010011100000101101001111000110010110010111110122221212221221211212122211112212211221111111222222112211121212112212111111111111111111111111111", "positions_angstrom": [[4.192, 7.309, 6.127], [10.113, 2.678, 6.803], [5.676, 0.878, 5.005], [1.454, 5.553, 12.742], [7.445, 2.252, 6.511], [3.575, 7.972, 12.155], [2.158, 2.069, 6.282], [5.097, 8.375, 11.723], [2.629, 6.923, 5.9], [6.109, 0.814, 16.697], [1.363, 6.406, 8.228], [2.378, 5.157, 10.258], [7.486, 5.762, 8.462], [6.693, 7.176, 8.348], [5.198, 10.013, 5.824], [8.529, 0.27, 9.666], [8.448, 8.192, 6.261], [7.679, 5.199, 9.941], [6.198, 7.251, 12.165], [10.499, 6.681, 5.86], [5.989, 3.708, 5.137], [4.138, 3.286, 9.53], [8.616, 5.934, 12.265], [3.377, 1.341, 7.077], [8.565, 8.343, 11.568], [1.363, 6.176, 6.6], [9.859, 9.289, 11.878], [5.959, 2.256, 5.887], [4.607, 0.963, 10.505], [1.162, 3.162, 6.963], [6.44, 9.789, 6.845], [8.184, 3.495, 11.811], [1.161, 4.924, 9.239], [9.812, 10.355, 10.631], [8.837, 1.728, 7.108], [5.156, 6.067, 5.768], [8.263, 9.516, 8.664], [6.666, 4.734, 7.507], [5.213, 7.354, 8.965], [7.122, 3.117, 13.014], [4.788, 8.552, 5.221], [6.096, 1.894, 12.552], [4.804, 5.884, 9.492], [4.737, 2.256, 6.988], [7.256, 0.522, 10.635], [1.644, 3.34, 8.519], [6.424, 5.077, 5.913], [5.875, 0.701, 11.429], [5.534, 9.837, 12.296], [1.838, 7.64, 14.603], [7.855, 4.254, 20.319], [8.926, 6.031, 7.778], [8.643, 1.626, 8.715], [3.774, 10.405, 6.493], [4.43, 4.69, 13.327], [8.789, 4.836, 11.052], [4.245, 7.67, 7.725], [7.83, 5.786, 5.413], [5.115, 8.469, 10.11], [1.404, 4.589, 6.277], [7.751, 7.883, 14.101], [7.789, 7.319, 12.544], [8.938, 6.659, 6.268], [8.978, 0.225, 6.496], [0.571, 2.464, 13.773], [2.813, 1.052, 8.575], [10.271, 4.781, 10.227], [3.345, 1.872, 9.947], [2.313, 2.194, 11.111], [3.958, 4.726, 10.196], [6.042, 4.302, 13.584], [8.029, 9.513, 7.053], [4.955, 10.474, 17.409], [9.872, 1.535, 23.568], [4.624, 9.369, 22.467], [1.126, 7.93, 23.992], [6.373, 1.534, 23.569], [6.769, 3.845, 15.924], [9.872, 6.785, 23.567], [4.634, 9.539, 20.225], [2.874, 8.252, 22.175], [8.122, 9.372, 22.47], [2.874, 6.782, 23.564], [4.714, 6.833, 19.307], [1.12, 5.489, 23.934], [1.123, 4.118, 22.466], [1.226, 3.398, 18.565], [8.118, 5.491, 23.941], [3.078, 0.412, 19.912], [1.11, 9.946, 20.281], [8.124, 2.684, 23.994], [9.784, 9.291, 18.521], [6.374, 3.004, 22.179], [8.145, 9.502, 20.285], [8.124, 7.933, 23.995], [4.622, 7.93, 23.993], [8.122, 4.121, 22.468], [2.905, 4.53, 18.187], [8.556, 9.712, 15.045], [6.361, 0.29, 19.786], [6.315, 3.921, 18.222], [2.873, 3.002, 22.173], [4.621, 2.681, 23.993], [4.408, 8.527, 18.112], [8.118, 0.242, 23.943], [9.861, 0.282, 21.983], [4.864, 1.568, 19.854], [5.544, 5.416, 15.919], [1.126, 2.68, 23.992], [2.869, 0.278, 21.982], [2.947, 5.713, 19.841], [9.843, 7.008, 17.817], [4.642, 4.455, 20.33], [6.754, 7.064, 15.922], [2.547, 1.987, 18.899], [2.693, 9.635, 18.376], [8.002, 1.492, 20.222], [1.124, 9.368, 22.466], [9.872, 8.256, 22.179], [6.368, 0.281, 21.983], [1.12, 0.239, 23.936], [4.623, 4.119, 22.466], [2.87, 5.527, 21.981], [10.144, 0.295, 15.751], [0.503, 5.157, 16.155], [6.373, 6.782, 23.568], [6.367, 5.53, 21.981], [6.358, 5.507, 19.711], [1.44, 4.258, 20.328], [1.527, 7.134, 19.991], [4.624, 0.239, 23.938], [7.232, 6.527, 17.87], [6.374, 8.255, 22.179], [3.792, 6.05, 13.945], [9.861, 5.531, 21.982], [8.243, 2.98, 18.863], [9.754, 0.322, 19.939], [9.873, 3.006, 22.179], [2.873, 1.532, 23.566], [1.186, 8.269, 18.539], [4.623, 5.488, 23.937], [10.154, 1.953, 18.885], [8.024, 6.989, 20.048], [8.54, 3.568, 16.865], [2.037, 7.198, 12.953], [3.516, 3.416, 13.76], [4.186, 1.807, 14.533], [1.15, 2.617, 16.52], [0.728, 8.303, 12.078], [2.535, 0.799, 14.891], [6.892, 0.156, 15.42], [1.866, 3.393, 12.541], [5.437, 2.196, 16.02], [8.214, 8.114, 18.703], [6.558, 8.928, 18.565], [7.782, 2.813, 14.426], [8.174, 8.482, 16.583], [8.219, 5.591, 15.59], [0.924, 1.494, 15.2], [7.132, 1.234, 17.908], [4.387, 3.162, 18.806], [9.867, 4.488, 18.578], [2.674, 7.321, 17.505], [5.002, 7.943, 16.266], [9.52, 5.35, 16.965], [9.558, 9.961, 13.304], [4.397, 4.756, 11.728], [3.584, 6.516, 15.892]]}, "structure_after_r2SCAN": {"cell_angstrom": [10.5, 10.5, 29.0], "elements": "Si O O O O O O Si O Si O O Si O Si Si O O O O O O O Si O Si Si Si O Si O O Si O Si O O O Si Si O O O O O O Si Si O O O O O O Si Si O O O O O Si Si O O O O Si O Si O Si O Hf Hf O Hf Hf Hf O O Hf Hf O O Hf Hf O Hf O O O O O O O Hf O Hf Hf O O O Hf O O O O O O Hf O O Hf O O O Hf O O O Hf O O O Hf O Hf O O O O O O O Hf Hf O Hf Hf O O O O W O Mg O O O O Mg O W O O O O W O Mg O O O W O O Mg", "tags": "000101010101000101100110101010011100000101101001111000110010110010111110122221212221221211212122211112212211221111111222222112211121212112212111111111111111111111111111", "positions_angstrom": [[4.192, 7.309, 6.127], [10.113, 2.678, 6.803], [5.676, 0.878, 5.005], [1.78, 5.616, 12.761], [7.445, 2.252, 6.511], [3.852, 7.823, 12.312], [2.158, 2.069, 6.282], [5.32, 8.332, 11.773], [2.629, 6.923, 5.9], [7.405, 0.462, 16.634], [1.363, 6.406, 8.228], [2.448, 5.182, 10.204], [7.486, 5.762, 8.462], [6.693, 7.176, 8.348], [5.198, 10.013, 5.824], [8.64, 0.26, 9.624], [8.448, 8.192, 6.261], [7.713, 5.158, 9.909], [6.525, 7.326, 12.194], [10.499, 6.681, 5.86], [5.989, 3.708, 5.137], [4.235, 3.326, 9.494], [8.877, 5.843, 12.087], [3.377, 1.341, 7.077], [8.818, 8.32, 11.394], [1.363, 6.176, 6.6], [10.151, 9.238, 11.56], [5.959, 2.256, 5.887], [4.872, 1.001, 10.362], [1.162, 3.162, 6.963], [6.44, 9.789, 6.845], [8.528, 3.313, 11.513], [1.248, 4.923, 9.184], [10.031, 10.36, 10.393], [8.837, 1.728, 7.108], [5.156, 6.067, 5.768], [8.263, 9.516, 8.664], [6.666, 4.734, 7.507], [5.213, 7.354, 8.965], [7.492, 3.065, 12.753], [4.788, 8.552, 5.221], [6.396, 1.788, 12.556], [4.871, 5.91, 9.618], [4.737, 2.256, 6.988], [7.462, 0.423, 10.703], [1.644, 3.34, 8.519], [6.424, 5.077, 5.913], [6.043, 0.656, 11.398], [5.614, 9.843, 12.287], [1.564, 7.955, 14.197], [9.462, 3.833, 20.105], [8.926, 6.031, 7.778], [8.643, 1.626, 8.715], [3.774, 10.405, 6.493], [4.97, 4.565, 13.349], [8.943, 4.758, 10.878], [4.245, 7.67, 7.725], [7.83, 5.786, 5.413], [5.18, 8.436, 10.154], [1.404, 4.589, 6.277], [8.516, 7.64, 13.969], [8.149, 7.262, 12.418], [8.938, 6.659, 6.268], [8.978, 0.225, 6.496], [1.466, 2.265, 13.803], [2.813, 1.052, 8.575], [10.353, 4.788, 10.04], [3.514, 1.864, 9.913], [2.572, 2.163, 11.138], [4.008, 4.719, 10.261], [6.53, 4.356, 12.932], [8.029, 9.513, 7.053], [6.421, 10.067, 17.508], [11.447, 1.123, 23.377], [6.2, 8.956, 22.276], [2.701, 7.517, 23.8], [7.948, 1.121, 23.378], [8.08, 3.387, 15.99], [11.447, 6.372, 23.376], [6.171, 9.115, 20.076], [4.449, 7.84, 21.984], [9.697, 8.959, 22.279], [4.449, 6.369, 23.373], [6.291, 6.413, 19.27], [2.695, 5.077, 23.743], [2.698, 3.706, 22.274], [2.783, 2.964, 18.38], [9.693, 5.079, 23.75], [4.627, -0.024, 19.717], [2.644, 9.498, 20.097], [9.699, 2.271, 23.803], [11.281, 8.858, 18.341], [7.949, 2.592, 21.988], [9.673, 9.083, 20.099], [9.7, 7.521, 23.804], [6.198, 7.518, 23.802], [9.697, 3.709, 22.277], [4.474, 4.116, 17.887], [9.753, 9.344, 14.899], [7.88, -0.111, 19.598], [7.803, 3.5, 18.126], [4.448, 2.589, 21.982], [6.196, 2.268, 23.802], [5.908, 8.05, 18.088], [9.694, -0.17, 23.752], [11.436, -0.13, 21.792], [6.387, 1.152, 19.762], [6.911, 4.931, 15.796], [2.701, 2.268, 23.801], [4.444, -0.135, 21.791], [4.461, 5.346, 19.633], [11.334, 6.574, 17.605], [6.155, 4.036, 20.142], [8.081, 6.624, 15.81], [4.102, 1.553, 18.699], [4.181, 9.139, 18.226], [9.551, 1.064, 19.983], [2.699, 8.956, 22.275], [11.447, 7.844, 21.988], [7.944, -0.131, 21.792], [2.695, -0.173, 23.745], [6.198, 3.707, 22.275], [4.445, 5.115, 21.79], [11.286, 0.006, 15.567], [1.892, 4.822, 15.741], [7.949, 6.369, 23.376], [7.942, 5.118, 21.79], [7.901, 5.07, 19.594], [3.025, 3.857, 20.105], [2.99, 6.706, 20.009], [6.199, -0.174, 23.747], [8.716, 6.067, 17.757], [7.949, 7.842, 21.988], [4.617, 5.764, 14.294], [11.436, 5.119, 21.791], [9.829, 2.561, 18.654], [11.282, -0.107, 19.765], [11.448, 2.594, 21.988], [4.448, 1.12, 23.375], [2.657, 7.811, 18.538], [6.198, 5.076, 23.746], [11.727, 1.542, 18.753], [9.626, 6.574, 19.899], [9.996, 3.132, 16.603], [2.102, 7.317, 12.689], [4.303, 3.167, 13.85], [5.261, 1.616, 14.479], [2.522, 2.235, 16.389], [0.975, 8.184, 11.478], [3.616, 0.463, 14.545], [8.125, -0.189, 15.332], [2.57, 3.376, 12.634], [6.599, 1.809, 16.083], [9.721, 7.669, 18.532], [8.077, 8.489, 18.421], [8.27, 2.759, 14.1], [9.557, 8.019, 16.376], [9.596, 5.209, 15.427], [2.072, 1.197, 15.047], [8.558, 0.928, 17.701], [5.901, 2.712, 18.668], [11.444, 4.04, 18.243], [4.161, 6.702, 17.706], [6.374, 7.438, 16.289], [10.976, 4.958, 16.682], [10.21, 9.825, 13.048], [4.221, 4.649, 11.858], [4.973, 5.598, 16.214]]}, "run_times": ["melt and quench of 2 cells with the learned potential PET-MAD, 64 runs (168 atoms): 2,163 to 6,279 s each on 4 vCPUs (AMD EPYC, Intel Xeon).", "r²SCAN relaxation, 128 runs (168 atoms): 108 to 1,215 s each on 16 vCPUs (AMD EPYC, Intel Xeon).", "HSE06 single point, 4 runs (168 atoms): 489 to 774 s each on 16 vCPUs (AMD EPYC)."]}